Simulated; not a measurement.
{"formula": "BaMnAlF7", "space_group": "C2/c", "property": "band gap", "method": {"name": "HSE06, without phonons or spin–orbit coupling", "program": "dft", "known_error": "We have no test on such salts of divalent manganese, and in our tests on ten ionic halides without moments, to which it gave 4 to 6 eV, HSE06 was 1.1 to 2.6 eV narrower than the measured band gap."}, "notes": ["The least direct gap is taken within one spin.", "Excitations within a partly filled d shell can absorb light far below this gap.", "Coordinates of k are in the reciprocal axes of the conventional cell.", "The remaining notes are on the crystal's structure and ground state.", "r²SCAN+U can choose the wrong magnetic order, or give one to a crystal that really has none."], "structure": {"cell": {"a": 13.701, "b": 5.21, "c": 14.49, "beta": 91.62}, "sites": [["Ba", "8f", 0.19, 0.462, 0.1211], ["Mn", "4a", 0, 0, 0], ["Mn", "4e", 0, 0.9524, 0.25], ["Al", "8f", 0.1193, 0.4926, 0.8751], ["F", "8f", 0.0023, 0.3987, 0.6571], ["F", "8f", 0.063, 0.0724, 0.1293], ["F", "8f", 0.0814, 0.3333, 0.4756], ["F", "8f", 0.1187, 0.2302, 0.302], ["F", "8f", 0.1274, 0.2058, 0.9507], ["F", "8f", 0.1619, 0.2906, 0.7814], ["F", "8f", 0.2435, 0.4475, 0.4116]], "relaxed_in": "r²SCAN+U (U = 1.7 eV on Mn)", "starting_structure": "a calculated one from the Materials Project"}, "values": {"band_gap_eV": 6.09, "gap_type": "between opposite spins", "valence_top_at": "zone-boundary point k = (0.5, 0.5, 0)", "conduction_bottom_at": "Γ", "least_direct_gap_eV": 6.15, "least_direct_gap_at": "Γ", "sizes_of_the_largest_moments_within_atomic_spheres_μB": {"Mn": 4.24}}, "ground_state": {"method": "r²SCAN+U", "program": "dft", "energy_above_hull_meV_per_atom": 0, "band_gap_eV": 4.97, "magnetic_order": "ferrimagnetic"}, "notes_on_the_results": {"notes": ["The valence top is in the spin of the positive moments, and the conduction bottom in the other.", "The remaining notes are on the crystal's structure and ground state.", "Its opposed Mn moments are equal, as in an antiferromagnet, and it counts as ferrimagnetic only because no symmetry relates their sites."]}, "run_times": {"this_property": ["HSE06 single point with band energies (40 atoms, 12 k-points, bands at 5 k-points, spin-polarised): 1.9 min on 16 vCPUs (AMD EPYC)."]}}